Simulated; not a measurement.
{"formula": "Y6BiO12", "space_group": "R-3", "property": "shifts of the vibrations at Γ with pressure", "method": {"name": "harmonic modes at Γ, from force constants by displacements in r²SCAN, in cells with 2% less and more volume, with the shape and atoms relaxed, in the same magnetic order", "program": "The DFT code, with our own scripts for the modes and their slopes", "known_error": "In our only test on a metal, Sb, the slope was nearly twice the measured one, while in 14 insulators without moments, half of 62 measured slopes, all under 10 cm⁻¹ per GPa, were met within 0.4."}, "notes": ["A Grüneisen parameter is −d ln ν/d ln V, and a slope is that times the frequency over the bulk modulus, both at zero pressure and 0 K.", "In our tests, two codes' Grüneisen parameters differed by up to 0.15 for lines above 170 cm⁻¹, and mostly by up to 0.4 for those from 90 to 150, and none under 90 was compared. For a line near 90 cm⁻¹ that pressure softens fast, they were −5.9 and −4.4.", "In our tests on 20 non-magnetic metals in r²SCAN, 1.5 times the k-points along each axis changed the highest line's Grüneisen parameter by 3% or less in 18, and by 10 and 14% in the other two.", "The k-points can move a metal's low modes far: in our tests a denser mesh raised one by half in one metal, and made a large imaginary one real in another.", "The vibrations are calculated without spin–orbit coupling, which can shift them with such heavy atoms.", "The remaining notes are on the crystal's structure and ground state.", "r²SCAN can give a metal moments that are too large, or that the real one lacks, and can choose the wrong order."], "caution": "Some of these results are doubtful; see the notes after them.", "values": {"highest_mode_slope_cm-1_per_GPa": 6.2, "highest_mode_gruneisen_parameter": 1.49, "least_gruneisen_parameter_of_modes_from_50_cm-1": 0.9, "modes": [{"frequency_cm-1": 115, "symmetry": "Eg", "allowed_in": "Raman", "gruneisen_parameter": 2.5, "slope_cm-1_per_GPa": 1.8, "kinetic_energy_and_motion": "Y 84%, O 16%"}, {"frequency_cm-1": 131, "symmetry": "Au", "allowed_in": "infrared", "gruneisen_parameter": 1.3, "slope_cm-1_per_GPa": 1.1, "kinetic_energy_and_motion": "Y 62%, Bi 34%"}, {"frequency_cm-1": 132, "symmetry": "Eg", "allowed_in": "Raman", "gruneisen_parameter": 1.0, "slope_cm-1_per_GPa": 0.9, "kinetic_energy_and_motion": "Y 89%"}, {"frequency_cm-1": 135, "symmetry": "Eu", "allowed_in": "infrared", "gruneisen_parameter": 0.9, "slope_cm-1_per_GPa": 0.8, "kinetic_energy_and_motion": "Y 48%, Bi 42%"}, {"frequency_cm-1": 150, "symmetry": "Ag", "allowed_in": "Raman", "gruneisen_parameter": 1.9, "slope_cm-1_per_GPa": 1.8, "kinetic_energy_and_motion": "Y 91%"}, {"frequency_cm-1": 153, "symmetry": "Eu", "allowed_in": "infrared", "gruneisen_parameter": 2.3, "slope_cm-1_per_GPa": 2.2, "kinetic_energy_and_motion": "Y 87%"}, {"frequency_cm-1": 159, "symmetry": "Au", "allowed_in": "infrared", "gruneisen_parameter": 1.1, "slope_cm-1_per_GPa": 1.1, "kinetic_energy_and_motion": "Y 57%, Bi 35%"}, {"frequency_cm-1": 160, "symmetry": "Ag", "allowed_in": "Raman", "gruneisen_parameter": 1.4, "slope_cm-1_per_GPa": 1.4, "kinetic_energy_and_motion": "Y 94%"}, {"frequency_cm-1": 191, "symmetry": "Eu", "allowed_in": "infrared", "gruneisen_parameter": 2.18, "slope_cm-1_per_GPa": 2.7, "kinetic_energy_and_motion": "Y 60%, O 36%"}, {"frequency_cm-1": 193, "symmetry": "Eg", "allowed_in": "Raman", "gruneisen_parameter": 1.84, "slope_cm-1_per_GPa": 2.3, "kinetic_energy_and_motion": "Y 97%"}, {"frequency_cm-1": 196, "symmetry": "Ag", "allowed_in": "Raman", "gruneisen_parameter": 2.55, "slope_cm-1_per_GPa": 3.2, "kinetic_energy_and_motion": "Y 78%, O 22%"}, {"frequency_cm-1": 227, "symmetry": "Au", "allowed_in": "infrared", "gruneisen_parameter": 1.41, "slope_cm-1_per_GPa": 2.1, "kinetic_energy_and_motion": "Y 85%"}, {"frequency_cm-1": 244, "symmetry": "Eg", "allowed_in": "Raman", "gruneisen_parameter": 2.22, "slope_cm-1_per_GPa": 3.5, "kinetic_energy_and_motion": "O 89%; stretches Y–O"}, {"frequency_cm-1": 257, "symmetry": "Eu", "allowed_in": "infrared", "gruneisen_parameter": 1.83, "slope_cm-1_per_GPa": 3.1, "kinetic_energy_and_motion": "O 58%, Y 27%, Bi 16%"}, {"frequency_cm-1": 271, "symmetry": "Au", "allowed_in": "infrared", "gruneisen_parameter": 2.0, "slope_cm-1_per_GPa": 3.5, "kinetic_energy_and_motion": "O 76%, Y 24%; stretches Y–O"}, {"frequency_cm-1": 277, "symmetry": "Ag", "allowed_in": "Raman", "gruneisen_parameter": 1.58, "slope_cm-1_per_GPa": 2.9, "kinetic_energy_and_motion": "O 73%, Y 27%"}, {"frequency_cm-1": 314, "symmetry": "Au", "allowed_in": "infrared", "gruneisen_parameter": 1.47, "slope_cm-1_per_GPa": 3.0, "kinetic_energy_and_motion": "O 94%; stretches Y–O"}, {"frequency_cm-1": 316, "symmetry": "Eg", "allowed_in": "Raman", "gruneisen_parameter": 1.74, "slope_cm-1_per_GPa": 3.6, "kinetic_energy_and_motion": "O 89%; stretches Y–O"}, {"frequency_cm-1": 322, "symmetry": "Eu", "allowed_in": "infrared", "gruneisen_parameter": 1.67, "slope_cm-1_per_GPa": 3.5, "kinetic_energy_and_motion": "O 87%; stretches Y–O"}, {"frequency_cm-1": 328, "symmetry": "Ag", "allowed_in": "Raman", "gruneisen_parameter": 1.57, "slope_cm-1_per_GPa": 3.4, "kinetic_energy_and_motion": "O 98%; stretches Y–O"}, {"frequency_cm-1": 340, "symmetry": "Eu", "allowed_in": "infrared", "gruneisen_parameter": 1.66, "slope_cm-1_per_GPa": 3.7, "kinetic_energy_and_motion": "O 96%; stretches Y–O"}, {"frequency_cm-1": 344, "symmetry": "Eg", "allowed_in": "Raman", "gruneisen_parameter": 1.58, "slope_cm-1_per_GPa": 3.5, "kinetic_energy_and_motion": "O 95%; stretches Y–O"}, {"frequency_cm-1": 376, "symmetry": "Au", "allowed_in": "infrared", "gruneisen_parameter": 1.34, "slope_cm-1_per_GPa": 3.3, "kinetic_energy_and_motion": "O 96%; stretches Y–O"}, {"frequency_cm-1": 381, "symmetry": "Ag", "allowed_in": "Raman", "gruneisen_parameter": 1.2, "slope_cm-1_per_GPa": 3.0, "kinetic_energy_and_motion": "O 99%; stretches Y–O"}, {"frequency_cm-1": 385, "symmetry": "Eu", "allowed_in": "infrared", "gruneisen_parameter": 1.54, "slope_cm-1_per_GPa": 3.9, "kinetic_energy_and_motion": "O 88%; stretches Y–O"}, {"frequency_cm-1": 392, "symmetry": "Eg", "allowed_in": "Raman", "gruneisen_parameter": 1.13, "slope_cm-1_per_GPa": 2.9, "kinetic_energy_and_motion": "O 98%; stretches Y–O"}, {"frequency_cm-1": 394, "symmetry": "Au", "allowed_in": "infrared", "gruneisen_parameter": 1.83, "slope_cm-1_per_GPa": 4.7, "kinetic_energy_and_motion": "O 94%; stretches Y–O"}, {"frequency_cm-1": 421, "symmetry": "Ag", "allowed_in": "Raman", "gruneisen_parameter": 1.48, "slope_cm-1_per_GPa": 4.1, "kinetic_energy_and_motion": "O 98%; stretches Y–O"}, {"frequency_cm-1": 461, "symmetry": "Au", "allowed_in": "infrared", "gruneisen_parameter": 1.5, "slope_cm-1_per_GPa": 4.5, "kinetic_energy_and_motion": "O 99%; stretches Y–O"}, {"frequency_cm-1": 465, "symmetry": "Ag", "allowed_in": "Raman", "gruneisen_parameter": 1.46, "slope_cm-1_per_GPa": 4.4, "kinetic_energy_and_motion": "O 96%; stretches Y–O"}, {"frequency_cm-1": 495, "symmetry": "Eu", "allowed_in": "infrared", "gruneisen_parameter": 1.42, "slope_cm-1_per_GPa": 4.6, "kinetic_energy_and_motion": "O 97%; stretches Y–O"}, {"frequency_cm-1": 512, "symmetry": "Eg", "allowed_in": "Raman", "gruneisen_parameter": 1.47, "slope_cm-1_per_GPa": 4.9, "kinetic_energy_and_motion": "O 100%; stretches Y–O"}, {"frequency_cm-1": 536, "symmetry": "Au", "allowed_in": "infrared", "gruneisen_parameter": 1.34, "slope_cm-1_per_GPa": 4.7, "kinetic_energy_and_motion": "O 97%"}, {"frequency_cm-1": 565, "symmetry": "Eu", "allowed_in": "infrared", "gruneisen_parameter": 1.5, "slope_cm-1_per_GPa": 5.5, "kinetic_energy_and_motion": "O 98%"}, {"frequency_cm-1": 575, "symmetry": "Eg", "allowed_in": "Raman", "gruneisen_parameter": 1.38, "slope_cm-1_per_GPa": 5.2, "kinetic_energy_and_motion": "O 99%"}, {"frequency_cm-1": 634, "symmetry": "Ag", "allowed_in": "Raman", "gruneisen_parameter": 1.49, "slope_cm-1_per_GPa": 6.2, "kinetic_energy_and_motion": "O 99%; stretches Bi–O and Y–O"}], "bulk_modulus_GPa": 153, "percent_change_of_axes_for_1_percent_of_volume": {"a": 0.33, "c": 0.35}}, "structure": {"cell": {"a": 9.909, "c": 9.34}, "sites": [["Y", "18f", 0.0461, 0.2571, 0.6486], ["Bi", "3a", 0, 0, 0], ["O", "18f", 0.0349, 0.2214, 0.3993], ["O", "18f", 0.0416, 0.2018, 0.8885]], "relaxed_in": "r²SCAN", "starting_structure": "a calculated one from the Alexandria database"}, "ground_state": {"method": "r²SCAN", "program": "dft", "energy_above_hull_meV_per_atom": 19, "magnetic_order": "ferromagnetic"}, "notes_on_the_results": {"notes": ["In frozen waves, with the same functional and other k-points, the mode nearest to the one at 115 cm⁻¹ lies at 126, so that frequency is doubtful.", "If it's really a metal, free electrons largely hide the infrared lines.", "A separate calculation of its harmonic spectrum, by frozen waves, found no imaginary mode at its own wavevectors.", "The remaining notes are on the crystal's structure and ground state.", "The ground state's Fermi level lies less than 0.1 eV below a gap of about 2.5 eV, with 1 hole between them for every 19 atoms. The crystal's carriers and moments are those of holes in its anions' p bands. A functional without exact exchange spreads such holes too far, and so can a hybrid on the same symmetric structure. A real crystal would probably trap them, on single anions or in bonds between two, and not be a magnetic metal."]}, "run_times": {"this_property": ["r²SCAN relaxation in a fixed cell, 5 runs (19 atoms, 325 k-points, spin-polarised): from 26 s (1 step) to 39 s (4 steps) on 16 vCPUs (AMD EPYC), summing to 2.7 min.", "r²SCAN finite-difference Γ-point phonons with their ground state, 3 runs (19 atoms, 325 k-points, spin-polarised): 28 to 30 min each on 16 vCPUs (AMD EPYC), summing to 87 min.", "Together these used 24 vCPU-hours."]}}